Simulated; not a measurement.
{"formula": "Zr0.5Y0.5N", "space_group": "Fm-3m", "property": "random alloy", "of": {"alloy": "Zr1-xYxN", "x": 0.5}, "method": {"name": "r²SCAN on a special quasirandom cell of 60 atoms, at 0 K and without the entropy of mixing", "program": "The DFT code, and icet 4.0 for the arrangement", "known_error": "We have no test on such alloys, and in our tests on eight alloys of two metals, the mixing energy missed the measured or fitted one by 17 meV per atom on average, and by 48 in Cu–Au."}, "notes": ["The distances are means over each shared site's 6 nearest atoms.", "The formation energy is relative to hcp Y (ferromagnetic in r²SCAN, unlike the real metal; the moments lower it by about 40 meV per atom), ω-Zr (lower in r²SCAN than its usual form) and N₂ molecules."], "caution": "Some of these results are doubtful; see the notes after them.", "values": {"mixing_energy_meV_per_atom": -0.1, "interaction_parameter_eV_per_shared_site": -0.001, "formation_energy_eV_per_atom": -1.948, "net_spin_moment_μB_per_atom": 0.0, "density_g_per_cm3": 6.55, "volume_Å3_per_atom": 13.18, "volume_above_vegards_law_percent": -1.0, "mean_nearest_neighbour_distances_Å": {"Zr–N": 2.33, "Y–N": 2.4}}, "structure": {"cell": {"a": 4.725}, "sites": [[{"Zr": 0.5, "Y": 0.5}, "4a", 0, 0, 0], ["N", "4b", 0.5, 0.5, 0.5]], "relaxed_in": "r²SCAN", "starting_structure": "one between the relaxed ZrN and YN, both begun in the structure of ZrN, which is a measured one from the Crystallography Open Database"}, "ground_state": {"method": "r²SCAN", "program": "dft", "energy_above_hull_meV_per_atom": 26}, "notes_on_the_results": {"notes": ["The cell has no gap in r²SCAN, so HSE06 wasn't run.", "Among measured and predicted phases the hull is of YZrN2 (R-3m), and lies 26 meV per atom below the end members in this structure, from which the mixing energy is taken.", "The mixing energy takes the end members on the cell's own k-points, and would be −0.6 meV per atom with them on their usual meshes. In our tests on small cells of metals, the k-points left errors of up to 4 meV per atom in the mixing energy.", "Neither end member was found to have moments, and the cell was started with parallel spins on Zr. Another cell, which was started without spin, gave a mixing energy of −0.1 meV per atom, at x = 0.5. No other start was tried, so a lower state may exist.", "The cell ended with next to no moment.", "The structure is the supercell's average, in ZrN's symmetry, and the atoms lie up to 0.13 Å from its sites. A learned potential took the relaxation's first steps, and DFT finished it.", "The crystal lies 26 meV per atom above another structure of this formula, one from Alexandria in space group R-3m. That structure has a formation energy of −1.974 eV per atom and 13.2 Å³ per atom, and is listed with 4 atoms in its primitive cell. On its own mesh of k-points, that structure's gap is zero in r²SCAN.", "The ZrN on the hull lies 16 meV per atom below a measured form, which is in space group Fm-3m (COD 1538058)."]}, "run_times": {"this_property": ["r²SCAN single point, 9 runs (2 atoms): from 4 s (7×7×7 k-mesh, spin-polarised) to 34 s (3,600 k-points) on 4 vCPUs (AMD EPYC), summing to 91 s.", "r²SCAN single point, 2 runs (60 atoms, 120 k-points): 2.5 to 2.8 min each on 16 vCPUs (AMD EPYC).", "r²SCAN relaxation, 3 runs (2 atoms): from 4 s (15×15×15 k-mesh, 4 steps) to 7 s (20×20×20 k-mesh, 5 steps) on 4 vCPUs (AMD EPYC), summing to 17 s.", "r²SCAN relaxation, 3 runs (60 atoms, 60 k-points, 5 steps): from 2.5 min to 5.7 min (spin-polarised) on 16 vCPUs (AMD EPYC), summing to 14 min.", "r²SCAN single point with band energies, 3 runs (2 atoms): from 4 s (9×9×9 k-mesh, bands at 5 k-points) to 5 s (9×9×9 k-mesh, bands at 146 k-points) on 4 vCPUs (AMD EPYC), summing to 14 s.", "The learned potential PET-MAD, first guess at the structure, which DFT may not use (2 atoms): 14 s on 4 vCPUs (AMD EPYC).", "The learned potential PET-OMat, relaxations of the shaken end members, with the choice of their supercell (60 atoms): 25 s on 4 vCPUs (AMD EPYC).", "icet and the learned potential PET-OMat, search for a special quasirandom structure, and its relaxation to start DFT from (60 atoms): 23 s on 4 vCPUs (AMD EPYC).", "Together these used 5.3 vCPU-hours.", "Its runs, timed or not, include those on its pure end members."]}}